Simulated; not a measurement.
{"formula": "Ca2AmSbO6", "space_group": "Pc", "property": "relaxed structure and formation energy", "method": {"name": "r²SCAN", "program": "dft", "known_error": "On compounds of Pa to Cm in our tests, with or without rVV10, it missed over 50 measured formation enthalpies by 0.07 to 0.08 eV per atom and 147 volumes by 2.2% on average."}, "notes": ["DFT took every step of the relaxation. No distortion of lower symmetry was looked for, except any that an order of spins or orbitals brings, so the crystal may be unstable against one.", "The values with spin–orbit coupling rest on a further run, with no atom moved and the spins started along c. All the others leave it out. With Pa to Cm we haven't tested the coupling's effect on the formation energy against measurement, and it can differ much between functionals and between programs.", "The hull is built from a list of measured and predicted phases of these elements, in the same method. Most of those were relaxed by a learned potential and then loosely by DFT, which in a few left the potential's cell as it was.", "In our tests the cohesive energies of Th to Cm missed by up to 1 eV per atom.", "The density takes Am's mass number as 243.", "A label such as Ca1 counts that element's sites, in the structure's order.", "Our list of phases has no other structure of this formula, so none was compared.", "Nearly all the compounds of Am from which the hull is built are copies of like elements' compounds, so a missing competing phase is likelier than usual.", "A partly filled 5f shell has several states in r²SCAN, and a calculation can end in one that is up to 0.1 eV per atom above the lowest, with another gap and another ranking of the magnetic orders. In our tests against measurement, r²SCAN bound trivalent americium too weakly, by about 0.8 eV for each Am atom, and tetravalent by 0.4. So it can make americium divalent where it really isn't.", "The moments on americium are the spins alone, without the orbital moment. In trivalent americium, the usual kind, the orbital moment cancels the spin, so americium may really have no moment.", "Americium has no stable isotope, so this crystal is radioactive.", "With spin–orbit coupling a gap in r²SCAN is usually too narrow, so it needn't be nearer the real one than the gap without.", "r²SCAN can choose the wrong magnetic order, or give one to a crystal that really has none."], "caution": "Some of these results are doubtful; see the notes after them.", "values": {"formation_energy_eV_per_atom": -2.763, "energy_above_hull_meV_per_atom": 0, "cohesive_energy_eV_per_atom": 5.37, "band_gap_eV": 0.62, "gap_is_direct": false, "least_direct_gap_eV": 0.64, "density_g_per_cm3": 6.71, "volume_Å3_per_atom": 13.39, "magnetic_order": "ferromagnetic", "kind_of_order_is_decided_in_this_method": false, "net_moment_μB_per_formula_unit": 6.0, "formation_energy_with_spin_orbit_eV_per_atom": -2.776, "band_gap_with_spin_orbit_eV": 0.48, "dimensions_of_bonding": 3, "is_polar": true, "nearest_neighbours_Å": {"Sb–O": 1.98, "Ca–O": 2.27, "Am–O": 2.31}, "neighbours": {"Ca1": "8 O (4 at 2.34 to 2.41 and 4 at 2.70 to 2.96 Å) [1 more O at 3.43 Å]", "Ca2": "6 O at 2.27 to 2.32 Å [CaO₆ octahedron, angles 84 to 96°]", "Am": "8 O at 2.31 to 2.98 Å [1 more O at 3.48 Å]", "Sb": "6 O at 1.98 to 2.01 Å [SbO₆ octahedron]", "O1 and O3": "1 Sb at 1.98 to 2.00 Å, 3 Ca (1 at 2.27 to 2.31 and 2 at 2.70 to 2.96 Å) and 1 Am at 2.34 Å", "O2": "1 Sb at 1.98 Å, 2 Ca at 2.29 and 2.36 Å and 2 Am at 2.77 and 2.78 Å", "O4 and O5": "1 Sb at 1.99 to 2.00 Å, 2 Ca at 2.30 to 2.41 Å and 1 Am at 2.31 to 2.41 Å", "O6": "1 Sb at 2.01 Å, 2 Ca at 2.32 and 2.37 Å and 2 Am at 2.65 and 2.98 Å"}, "shortest_distances_of_other_pairs_Å": {"Ca–Ca": 3.29, "Ca–Am": 3.3, "Ca–Sb": 3.33, "Am–Sb": 3.33}, "lowest_mixture_of_other_formulas": [{"formula": "Ca3Am2Sb3O14", "space_group": "C2/m", "share_of_atoms": 0.55, "formation_energy_eV_per_atom": -2.575, "structure_is_by_analogy": true}, {"formula": "CaO", "space_group": "Fm-3m", "share_of_atoms": 0.217, "formation_energy_eV_per_atom": -3.219, "structure_is_from": "the Materials Project"}, {"formula": "Am6SbO12", "space_group": "R-3", "share_of_atoms": 0.158, "formation_energy_eV_per_atom": -2.997, "structure_is_by_analogy": true}, {"formula": "Ca2Sb2O5", "space_group": "Pnma", "share_of_atoms": 0.075, "formation_energy_eV_per_atom": -2.322, "structure_is_by_analogy": true}], "energy_above_that_mixture_meV_per_atom": -1}, "structure": {"cell": {"a": 5.622, "b": 5.877, "c": 9.83, "beta": 124.46}, "sites": [["Ca", "2a", 0, 0.1974, 0], ["Ca", "2a", 0.2326, 0.2471, 0.746], ["Am", "2a", 0.4664, 0.306, 0.4916], ["Sb", "2a", 0.7323, 0.2479, 0.2455], ["O", "2a", 0.0788, 0.0767, 0.2992], ["O", "2a", 0.3931, 0.4245, 0.1975], ["O", "2a", 0.4995, 0.0386, 0.6774], ["O", "2a", 0.6145, 0.3027, 0.0155], ["O", "2a", 0.8427, 0.1916, 0.4755], ["O", "2a", 0.9728, 0.4689, 0.814]], "relaxed_in": "r²SCAN", "before_relaxation": {"source": "a guess, made by putting other elements into another crystal's structure, with its cell estimated from like compounds, by learned potentials and a fit to DFT's volumes", "space_group": "Pc", "cell": {"a": 5.61, "b": 5.845, "c": 9.854, "beta": 124.6}, "sites": [["Ca", "2a", 0, 0.1988, 0], ["Ca", "2a", 0.2321, 0.2484, 0.7472], ["Am", "2a", 0.4611, 0.3064, 0.4887], ["Sb", "2a", 0.7325, 0.2451, 0.2482], ["O", "2a", 0.0805, 0.0705, 0.3063], ["O", "2a", 0.3943, 0.422, 0.2024], ["O", "2a", 0.4988, 0.043, 0.6763], ["O", "2a", 0.6184, 0.3094, 0.0204], ["O", "2a", 0.8353, 0.1878, 0.4766], ["O", "2a", 0.985, 0.4773, 0.8233]]}}, "notes_on_the_results": {"notes": ["Through its 8 O, Ca1 shares faces with 1 Ca and 1 Sb, edges with 2 Ca, 4 Am and 2 Sb, and corners with 5 Ca, 2 Am and 1 Sb. Through its 6 O, Ca2 shares faces with 1 Ca and 1 Am, edges with 2 Ca and 2 Am, and corners with 1 Ca (Ca–O–Ca 111°), 1 Am and 6 Sb. Through its 8 O, Am shares faces with 1 Ca and 1 Sb, edges with 6 Ca and 2 Sb, and corners with 3 Ca, 4 Am and 1 Sb. Through its 6 O, Sb shares faces with 1 Ca and 1 Am, edges with 2 Ca and 2 Am, and corners with 7 Ca and 1 Am.", "The formation energy is relative to fcc Ca, distorted double hcp Am (antiferromagnetic in r²SCAN, unlike the real metal), rhombohedral Sb and O₂ molecules.", "The relaxed crystal is itself among the listed phases, one built by analogy with a form of Ca₂LaSbO₆.", "The magnetic order is undecided, since the lowest states are too close to rank with confidence.", "The band gap is indirect, from Γ to the zone-boundary point k = (0, 0.5, 0). Both edges of the gap belong to the majority spin. The least direct gap within one spin lies at the zone-boundary point k = (0, 0.5, 0). r²SCAN puts the filled 5f levels of americium too high and the empty ones too low, so the real gap may be much wider than r²SCAN's, as it was by 1.5 to 2 eV in our tests of three dioxides. Here k is in the reciprocal axes of the conventional cell.", "Spin–orbit coupling changes the gap by at most a third, and on average narrows the direct gaps by under a third of the least one, so the bands are taken not to be inverted by it."]}, "run_times": {"relaxation_and_ground_state": ["r²SCAN single point (20 atoms, 36 k-points, spin-polarised): 2.6 min on 4 vCPUs (Intel Xeon).", "r²SCAN single point, 22 runs (spin-polarised): from 21 s (20 atoms, 72 k-points, light settings) to 19 min (80 atoms, 48 k-points) on 16 vCPUs, summing to 49 min.", "r²SCAN relaxation (20 atoms, 72 k-points, spin-polarised, 11 steps): 7.2 min on 16 vCPUs (Intel Xeon).", "r²SCAN single point with band energies, 3 runs (20 atoms, spin-polarised): from 64 s (54 k-points, bands at 19 k-points) to 7.2 min (192 k-points, bands at 161 k-points) on 16 vCPUs, summing to 9.3 min.", "r²SCAN+SOC single point with band energies, 2 runs (20 atoms, 54 k-points): 7.5 min (bands at 19 k-points) and 38 min (with a search for the band edges over many further k-points) on 16 vCPUs (Intel Xeon).", "Together these used 30 vCPU-hours."]}}